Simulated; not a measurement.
{"material": "Cu(111) on Ca-ended CaTiO₃(010) (orthorhombic perovskite structure)", "family": "metal films on oxides and halides", "design": {"metal": "Cu(111)", "substrate": "CaTiO3(010):Ca"}, "interface": "Cu(111) on Ca-ended CaTiO₃(010) (orthorhombic perovskite structure)", "metal_structure": "fcc", "model": "A clean film on a clean face, at 0 K. It is strained to a common cell with at least six of its atoms to a layer, and never to a smaller one or a multiple of that, even where the two lattices match, so it usually meets the face at many different sites. The work of adhesion is the work to part them, or twice the metal's surface energy if that is less. The contact angle follows from it by the Young–Dupré equation.", "method": "r²SCAN+rVV10 with PAW at 450 eV, in the DFT code. The learned potential PET-MAD searched for the face's reconstruction and the film's placing, and DFT relaxed the lowest that it found, with the ceramic's lower half held and the film's outer layers rigid. There is no dipole correction. Each material's crystal and surface energy, and an insulator's band edges, were calculated once beforehand, and aren't among this design's timed runs.", "check_against_measurements": {"summary": "The work of adhesion was compared with published wetting, mostly read at second hand (Harding 1970, Ogino 1973, Li 1992, Gladkikh 2015, and others). Nearly all is of liquid drops, whose works were divided by 0.78, the median ratio of the liquids' measured tensions to the calculated surface energies. On 46 pairs, changes were 0.73 J/m² off, against 0.84 for predicting none, but changes of substrate alone were no better than predicting none, and Fe, Co and Ni on silica came out about 1 J/m² too low. So the least change is supported only for a change of metal. A single contact angle, fitted to all pairs, does better, at 0.60. Pairs that reacted in the laboratory were left out, though some are allowed here, such as Ti on MgO. The angle was not scored, and the height and the barrier are unchecked. Three pairs that were found later, on Y₂O₃ and BaTiO₃, were missed by 0.4 to 0.6 J/m², and leave those figures nearly as they are. Only 16 of the listed crystals were compared, so the rest are unchecked, as are films of Sb, Bi and compounds.", "properties": {"work of adhesion": {"bar": "missed, with an error in a change of 0.73 J/m² where at most 0.45 was allowed, and 73% of signs right where 80% were needed", "least_change_taken_as_resolved": "0.8 J/m²"}}, "failed": {"a work of adhesion's change between two substrates": "an error in a change of 0.68 J/m², against a bar of 0.45 and 0.60 for predicting no change"}}, "known_limit": "The work to part is the strained film's, while the metal's surface energy is the unstrained one. The contact angle, the cap on the work of adhesion and any interface energy therefore mix the two, and may be biased where the strain changes the film's area by over 5%, as it does in this cell. The size of that bias wasn't calculated.", "warnings": ["This face's ending names its highest atoms, or an ionic crystal's highest cation, which needn't make up its whole outer plane.", "There is no Hubbard U, and no spin unless the metal is a magnet, so electrons that pass to the oxide's cations are poorly described."], "work_of_adhesion_J_per_m2": 0.9, "work_to_part_J_per_m2": 0.9, "work_to_part_before_sides_relax_J_per_m2": 1.13, "work_to_part_by_PET_MAD_J_per_m2": 0.61, "given_back_as_sides_relax_J_per_m2": {"film": 0.18, "ceramic": 0.05}, "contact_angle_degrees": 121, "metal_surface_energy_J_per_m2": 1.85, "ceramic_surface_energy_mean_of_both_faces_J_per_m2": 1.47, "first_layer_above_highest_ceramic_atom_angstrom": 2.34, "first_layer_to_nearest_ceramic_atom": {"Cu–Ca": {"least_angstrom": 2.79, "mean_angstrom": 3.05, "film_atoms": 15, "film_atoms_near_the_least": 11, "near_means_within_angstrom": 0.35}, "Cu–O": {"least_angstrom": 2.06, "mean_angstrom": 2.83, "film_atoms": 15, "film_atoms_near_the_least": 4, "near_means_within_angstrom": 0.35}, "Cu–Ti": {"least_angstrom": 3.95, "mean_angstrom": 4.52, "film_atoms": 15, "film_atoms_near_the_least": 4, "near_means_within_angstrom": 0.35}}, "in_the_top_angstrom_of_a_cell_of_the_bare_face": "2 O and 2 Ca", "area_angstrom2": 87.2, "film_principal_strains": [0.0508, 0.008], "angle_as_laid_between_film_shortest_in_plane_bond_and_face_shortest_repeat_degrees": 16.2, "k_mesh": [4, 2, 1], "electron_barrier_with_HSE06_edges_eV": 1.19, "ceramic_HSE06_gap_on_its_mesh_eV": 3.94, "barrier_range_over_the_middle_atoms_eV": 0.43, "barrier_definition": "The bulk's HSE06 conduction edge, lined up on the electrostatic potential at the slab's middle atoms, less the slab's r²SCAN+rVV10 Fermi level. The range is the span of those atoms' line-ups. That span is between single sites of a thin, relaxed slab, and isn't the mean's error. In 173 test designs the innermost atoms alone moved the mean by at most about 0.25 eV.", "bulk_HSE06_and_r2SCAN_edges_seconds_on_16_CPUs": 83, "crystals": ["CaTiO₃ is indexed in Pnma, with a = 5.435 Å, b = 7.608 Å, c = 5.350 Å, as DFT relaxed it. It started from the Crystallography Open Database's entry 1567488, which PET-MAD relaxed first."], "structure_relaxed_by_PET_MAD": {"cell_angstrom": [[5.35, 5.435, 0.0], [-10.701, 5.435, 0.0], [0.0, 0.0, 33.178]], "elements": ["Ca", "Ca", "Ca", "Ca", "Ca", "Ca", "O", "O", "O", "O", "O", "O", "O", "O", "O", "O", "O", "O", "Ti", "Ti", "Ti", "Ti", "Ti", "Ti", "O", "O", "O", "O", "O", "O", "Ca", "Ca", "Ca", "Ca", "Ca", "Ca", "O", "O", "O", "O", "O", "O", "O", "O", "O", "O", "O", "O", "Ti", "Ti", "Ti", "Ti", "Ti", "Ti", "O", "O", "O", "O", "O", "O", "Ca", "Ca", "Ca", "Ca", "Ca", "Ca", "O", "O", "O", "O", "O", "O", "O", "O", "O", "O", "O", "O", "Ti", "Ti", "Ti", "Ti", "Ti", "Ti", "O", "O", "O", "O", "O", "O", "Ca", "Ca", "Ca", "Ca", "Ca", "Ca", "O", "O", "O", "O", "O", "O", "O", "O", "O", "O", "O", "O", "Ti", "Ti", "Ti", "Ti", "Ti", "Ti", "O", "O", "O", "O", "O", "O", "Cu", "Cu", "Cu", "Cu", "Cu", "Cu", "Cu", "Cu", "Cu", "Cu", "Cu", "Cu", "Cu", "Cu", "Cu", "Cu", "Cu", "Cu", "Cu", "Cu", "Cu", "Cu", "Cu", "Cu", "Cu", "Cu", "Cu", "Cu", "Cu", "Cu", "Cu", "Cu", "Cu", "Cu", "Cu", "Cu", "Cu", "Cu", "Cu", "Cu", "Cu", "Cu", "Cu", "Cu", "Cu", "Cu", "Cu", "Cu", "Cu", "Cu", "Cu", "Cu", "Cu", "Cu", "Cu", "Cu", "Cu", "Cu", "Cu", "Cu"], "positions_angstrom": [[-2.602, 5.217, 18.967], [-8.043, 5.23, 18.934], [2.696, 5.162, 18.976], [-0.078, 7.956, 18.986], [-5.358, 7.864, 18.951], [-0.018, 2.498, 18.948], [-2.275, 2.886, 19.121], [-2.417, 8.299, 19.168], [-7.644, 8.159, 19.141], [4.968, 5.611, 19.114], [-0.268, 5.524, 19.174], [-5.763, 5.483, 19.12], [1.584, 6.586, 17.51], [-3.804, 6.569, 17.516], [-9.151, 6.582, 17.452], [-4.241, 3.853, 17.499], [-4.265, 9.297, 17.485], [1.138, 3.866, 17.502], [-2.661, 2.685, 17.296], [-2.695, 8.123, 17.266], [-8.005, 8.098, 17.268], [-5.369, 5.375, 17.28], [-5.385, 10.842, 17.277], [0.016, 5.404, 17.267], [-1.558, 4.352, 16.956], [-6.946, 4.31, 16.936], [3.762, 4.324, 16.96], [-1.102, 1.624, 16.917], [-1.104, 7.051, 17.022], [-6.446, 7.03, 16.925], [2.718, 5.664, 15.283], [-2.654, 5.632, 15.287], [-8.006, 5.651, 15.274], [-0.024, 2.936, 15.277], [-5.385, 2.919, 15.295], [-5.385, 8.371, 15.276], [-3.065, 2.636, 15.293], [-3.066, 8.027, 15.312], [2.295, 2.617, 15.292], [-4.965, 5.31, 15.294], [-10.33, 5.33, 15.287], [0.394, 5.356, 15.314], [-1.116, 1.577, 13.689], [-1.117, 7.006, 13.696], [-6.467, 7.004, 13.691], [-1.554, 4.295, 13.695], [-6.916, 4.283, 13.694], [3.786, 4.292, 13.684], [-5.346, 5.441, 13.421], [0.002, 0.017, 13.416], [0.005, 5.448, 13.411], [-2.685, 2.733, 13.422], [-2.683, 8.159, 13.41], [2.672, 2.729, 13.414], [-4.237, 3.848, 13.087], [-4.235, 9.276, 13.104], [1.11, 3.85, 13.104], [1.56, 6.565, 13.102], [-3.79, 6.562, 13.101], [-9.141, 6.565, 13.095], [-2.721, 5.206, 11.477], [-8.072, 5.206, 11.477], [2.629, 5.206, 11.477], [0.046, 7.923, 11.477], [-5.304, 7.923, 11.477], [0.046, 2.489, 11.477], [-2.262, 2.82, 11.477], [-2.262, 8.255, 11.477], [-7.612, 8.255, 11.477], [4.937, 5.537, 11.477], [-0.414, 5.537, 11.477], [-5.764, 5.537, 11.477], [1.546, 6.61, 9.913], [-3.805, 6.61, 9.913], [-9.155, 6.61, 9.913], [-4.22, 3.892, 9.913], [-4.22, 9.327, 9.913], [1.13, 3.892, 9.913], [-2.66, 2.648, 9.607], [-2.66, 8.082, 9.607], [-8.01, 8.082, 9.607], [-5.365, 5.365, 9.607], [-5.365, 10.8, 9.607], [-0.014, 5.365, 9.607], [-1.549, 4.309, 9.255], [-6.899, 4.309, 9.255], [3.802, 4.309, 9.255], [-1.126, 1.592, 9.255], [-1.126, 7.027, 9.255], [-6.476, 7.027, 9.255], [2.77, 5.608, 7.539], [-2.58, 5.608, 7.539], [-7.931, 5.608, 7.539], [-0.094, 2.89, 7.539], [-5.445, 2.89, 7.539], [-5.445, 8.325, 7.539], [-3.112, 2.638, 7.677], [-3.112, 8.073, 7.677], [2.238, 2.638, 7.677], [-4.913, 5.356, 7.677], [-10.263, 5.356, 7.677], [0.438, 5.356, 7.677], [-1.208, 1.426, 6.039], [-1.208, 6.86, 6.039], [-6.558, 6.86, 6.039], [-1.466, 4.143, 6.039], [-6.817, 4.143, 6.039], [3.884, 4.143, 6.039], [-5.249, 5.515, 5.876], [-10.6, 5.515, 5.876], [0.102, 5.515, 5.876], [-2.776, 2.798, 5.876], [-2.776, 8.232, 5.876], [2.575, 2.798, 5.876], [-4.183, 3.882, 5.5], [-4.183, 9.316, 5.5], [1.167, 3.882, 5.5], [1.509, 6.599, 5.5], [-3.841, 6.599, 5.5], [-9.192, 6.599, 5.5], [-5.368, 9.294, 21.659], [-3.62, 11.16, 21.686], [-6.126, 11.738, 21.518], [-8.69, 12.512, 21.621], [-11.101, 13.321, 21.784], [-2.829, 8.545, 21.264], [-1.969, 13.067, 21.37], [-4.423, 13.682, 21.696], [-6.934, 14.291, 21.524], [-9.344, 15.11, 21.678], [-1.05, 10.464, 21.468], [-8.013, 10.053, 21.757], [-10.534, 10.755, 21.229], [-7.582, 16.929, 21.733], [0.71, 12.236, 21.663], [-4.354, 8.255, 23.604], [-2.579, 10.007, 23.523], [-5.114, 10.787, 23.632], [-7.596, 11.506, 23.628], [-10.125, 12.134, 23.611], [-12.632, 12.973, 23.632], [-0.883, 11.903, 23.532], [-3.311, 12.613, 23.617], [-5.87, 13.278, 23.589], [-8.349, 14.004, 23.625], [-10.846, 14.82, 23.639], [-6.885, 8.938, 23.601], [-4.101, 15.132, 23.638], [-6.525, 15.779, 23.56], [-9.051, 16.57, 23.662], [-3.385, 7.163, 25.622], [-1.601, 8.974, 25.622], [-4.098, 9.699, 25.622], [-6.595, 10.424, 25.622], [-9.092, 11.148, 25.622], [-11.589, 11.873, 25.622], [0.182, 10.786, 25.622], [-2.315, 11.511, 25.622], [-4.812, 12.235, 25.622], [-7.308, 12.96, 25.622], [-9.805, 13.684, 25.622], [-0.531, 13.322, 25.622], [-3.028, 14.047, 25.622], [-5.525, 14.772, 25.622], [-8.022, 15.496, 25.622], [-5.525, 9.337, 27.678], [-3.741, 11.148, 27.678], [-6.238, 11.873, 27.678], [-8.735, 12.598, 27.678], [-11.232, 13.322, 27.678], [-3.028, 8.612, 27.678], [-1.958, 12.96, 27.678], [-4.455, 13.684, 27.678], [-6.952, 14.409, 27.678], [-9.449, 15.134, 27.678], [-1.244, 10.424, 27.678], [-8.022, 10.061, 27.678], [-10.519, 10.786, 27.678], [-7.665, 16.945, 27.678], [0.539, 12.235, 27.678]]}, "structure_relaxed_by_DFT": {"cell_angstrom": [[5.35, 5.435, 0.0], [-10.701, 5.435, 0.0], [0.0, 0.0, 33.178]], "elements": ["Ca", "Ca", "Ca", "Ca", "Ca", "Ca", "O", "O", "O", "O", "O", "O", "O", "O", "O", "O", "O", "O", "Ti", "Ti", "Ti", "Ti", "Ti", "Ti", "O", "O", "O", "O", "O", "O", "Ca", "Ca", "Ca", "Ca", "Ca", "Ca", "O", "O", "O", "O", "O", "O", "O", "O", "O", "O", "O", "O", "Ti", "Ti", "Ti", "Ti", "Ti", "Ti", "O", "O", "O", "O", "O", "O", "Ca", "Ca", "Ca", "Ca", "Ca", "Ca", "O", "O", "O", "O", "O", "O", "O", "O", "O", "O", "O", "O", "Ti", "Ti", "Ti", "Ti", "Ti", "Ti", "O", "O", "O", "O", "O", "O", "Ca", "Ca", "Ca", "Ca", "Ca", "Ca", "O", "O", "O", "O", "O", "O", "O", "O", "O", "O", "O", "O", "Ti", "Ti", "Ti", "Ti", "Ti", "Ti", "O", "O", "O", "O", "O", "O", "Cu", "Cu", "Cu", "Cu", "Cu", "Cu", "Cu", "Cu", "Cu", "Cu", "Cu", "Cu", "Cu", "Cu", "Cu", "Cu", "Cu", "Cu", "Cu", "Cu", "Cu", "Cu", "Cu", "Cu", "Cu", "Cu", "Cu", "Cu", "Cu", "Cu", "Cu", "Cu", "Cu", "Cu", "Cu", "Cu", "Cu", "Cu", "Cu", "Cu", "Cu", "Cu", "Cu", "Cu", "Cu", "Cu", "Cu", "Cu", "Cu", "Cu", "Cu", "Cu", "Cu", "Cu", "Cu", "Cu", "Cu", "Cu", "Cu", "Cu"], "positions_angstrom": [[-2.583, 5.223, 18.916], [-8.039, 5.236, 18.882], [2.702, 5.159, 18.925], [-0.077, 7.955, 18.941], [-5.357, 7.875, 18.909], [-0.008, 2.488, 18.897], [-2.257, 2.9, 19.109], [-2.414, 8.308, 19.165], [-7.638, 8.169, 19.116], [4.966, 5.605, 19.087], [-0.264, 5.532, 19.167], [-5.772, 5.484, 19.122], [1.591, 6.588, 17.495], [-3.805, 6.567, 17.508], [-9.148, 6.58, 17.43], [-4.244, 3.852, 17.486], [-4.267, 9.293, 17.462], [1.135, 3.866, 17.48], [-2.655, 2.689, 17.267], [-2.698, 8.126, 17.229], [-8.003, 8.098, 17.227], [-5.362, 5.376, 17.259], [-5.382, 10.841, 17.241], [0.026, 5.405, 17.228], [-1.553, 4.356, 16.93], [-6.944, 4.313, 16.923], [3.764, 4.328, 16.925], [-1.1, 1.629, 16.892], [-1.109, 7.05, 17.004], [-6.444, 7.034, 16.907], [2.724, 5.681, 15.26], [-2.657, 5.638, 15.265], [-8.002, 5.661, 15.255], [-0.024, 2.949, 15.255], [-5.385, 2.929, 15.28], [-5.386, 8.384, 15.255], [-3.068, 2.65, 15.29], [-3.07, 8.033, 15.311], [2.291, 2.621, 15.284], [-4.965, 5.319, 15.294], [-10.321, 5.337, 15.277], [0.405, 5.37, 15.31], [-1.115, 1.586, 13.686], [-1.114, 7.016, 13.692], [-6.465, 7.014, 13.685], [-1.551, 4.305, 13.691], [-6.915, 4.292, 13.692], [3.785, 4.301, 13.68], [-5.352, 5.435, 13.402], [0.004, 0.018, 13.396], [-0.001, 5.444, 13.386], [-2.682, 2.729, 13.402], [-2.678, 8.155, 13.386], [2.682, 2.731, 13.393], [-4.236, 3.854, 13.083], [-4.234, 9.278, 13.097], [1.109, 3.855, 13.098], [1.563, 6.572, 13.093], [-3.786, 6.564, 13.098], [-9.14, 6.568, 13.087], [-2.721, 5.206, 11.477], [-8.072, 5.206, 11.477], [2.629, 5.206, 11.477], [0.046, 7.923, 11.477], [-5.304, 7.923, 11.477], [0.046, 2.489, 11.477], [-2.262, 2.82, 11.477], [-2.262, 8.255, 11.477], [-7.612, 8.255, 11.477], [4.937, 5.537, 11.477], [-0.414, 5.537, 11.477], [-5.764, 5.537, 11.477], [1.546, 6.61, 9.913], [-3.805, 6.61, 9.913], [-9.155, 6.61, 9.913], [-4.22, 3.892, 9.913], [-4.22, 9.327, 9.913], [1.13, 3.892, 9.913], [-2.66, 2.648, 9.607], [-2.66, 8.082, 9.607], [-8.01, 8.082, 9.607], [-5.365, 5.365, 9.607], [-5.365, 10.8, 9.607], [-0.014, 5.365, 9.607], [-1.549, 4.309, 9.255], [-6.899, 4.309, 9.255], [3.802, 4.309, 9.255], [-1.126, 1.592, 9.255], [-1.126, 7.027, 9.255], [-6.476, 7.027, 9.255], [2.77, 5.608, 7.539], [-2.58, 5.608, 7.539], [-7.931, 5.608, 7.539], [-0.094, 2.89, 7.539], [-5.445, 2.89, 7.539], [-5.445, 8.325, 7.539], [-3.112, 2.638, 7.677], [-3.112, 8.073, 7.677], [2.238, 2.638, 7.677], [-4.913, 5.356, 7.677], [-10.263, 5.356, 7.677], [0.438, 5.356, 7.677], [-1.208, 1.426, 6.039], [-1.208, 6.86, 6.039], [-6.558, 6.86, 6.039], [-1.466, 4.143, 6.039], [-6.817, 4.143, 6.039], [3.884, 4.143, 6.039], [-5.249, 5.515, 5.876], [-10.6, 5.515, 5.876], [0.102, 5.515, 5.876], [-2.776, 2.798, 5.876], [-2.776, 8.232, 5.876], [2.575, 2.798, 5.876], [-4.183, 3.882, 5.5], [-4.183, 9.316, 5.5], [1.167, 3.882, 5.5], [1.509, 6.599, 5.5], [-3.841, 6.599, 5.5], [-9.192, 6.599, 5.5], [-5.373, 9.289, 21.597], [-3.636, 11.144, 21.614], [-6.138, 11.738, 21.463], [-8.685, 12.512, 21.54], [-11.101, 13.316, 21.715], [-2.837, 8.546, 21.202], [-1.962, 13.04, 21.342], [-4.419, 13.658, 21.626], [-6.936, 14.288, 21.438], [-9.34, 15.111, 21.61], [-1.038, 10.466, 21.379], [-8.013, 10.038, 21.677], [-10.523, 10.751, 21.173], [-7.584, 16.926, 21.663], [0.707, 12.233, 21.6], [-4.356, 8.256, 23.524], [-2.581, 10.01, 23.44], [-5.123, 10.785, 23.549], [-7.606, 11.505, 23.54], [-10.126, 12.135, 23.526], [-12.638, 12.979, 23.547], [-0.879, 11.894, 23.457], [-3.316, 12.609, 23.535], [-5.881, 13.284, 23.505], [-8.349, 13.998, 23.535], [-10.852, 14.828, 23.55], [-6.891, 8.942, 23.526], [-4.114, 15.135, 23.543], [-6.533, 15.784, 23.48], [-9.056, 16.572, 23.577], [-3.39, 7.165, 25.528], [-1.606, 8.977, 25.528], [-4.103, 9.701, 25.528], [-6.6, 10.426, 25.528], [-9.097, 11.151, 25.528], [-11.594, 11.875, 25.528], [0.177, 10.788, 25.528], [-2.32, 11.513, 25.528], [-4.817, 12.238, 25.528], [-7.314, 12.962, 25.528], [-9.81, 13.687, 25.528], [-0.536, 13.324, 25.528], [-3.033, 14.049, 25.528], [-5.53, 14.774, 25.528], [-8.027, 15.498, 25.528], [-5.53, 9.339, 27.583], [-3.746, 11.151, 27.583], [-6.243, 11.875, 27.583], [-8.74, 12.6, 27.583], [-11.237, 13.324, 27.583], [-3.033, 8.614, 27.583], [-1.963, 12.962, 27.583], [-4.46, 13.687, 27.583], [-6.957, 14.412, 27.583], [-9.454, 15.136, 27.583], [-1.25, 10.426, 27.583], [-8.027, 10.064, 27.583], [-10.524, 10.788, 27.583], [-7.67, 16.948, 27.583], [0.534, 12.238, 27.583]]}, "run_times": ["search of a film's placings with PET-MAD (180 atoms): 77 s on 16 vCPUs (Intel Xeon).", "r²SCAN+rVV10 relaxation of a slab, 5 runs (60 to 180 atoms): 65 to 1,301 s each on 16 vCPUs (AMD EPYC, Intel Xeon).", "r²SCAN+rVV10 levels of a slab (180 atoms): 247 s on 16 vCPUs (AMD EPYC)."]}